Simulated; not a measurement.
{"formula": "CsFePaO5", "space_group": "C2/c", "property": "relaxed structure and formation energy", "method": {"name": "r²SCAN+U (U = 2.5 eV on Fe)", "program": "dft", "known_error": "On oxides and halides with a U in our tests, it missed measured formation enthalpies by 0.03 eV per atom and volumes by 1% on average."}, "notes": ["A learned potential took the relaxation's first steps, and DFT finished it. No distortion of lower symmetry was looked for, except any that an order of spins or orbitals brings, so the crystal may be unstable against one.", "The values with spin–orbit coupling rest on a further run, with no atom moved and the spins started along c. All the others leave it out. With Pa to Cm we haven't tested the coupling's effect on the formation energy against measurement, and it can differ much between functionals and between programs.", "The hull is built from a list of measured and predicted phases of these elements, in the same method. Most of those were relaxed by a learned potential and then loosely by DFT, which in a few left the potential's cell as it was.", "The energies of the metals with a U, and of O₂, F₂ and Cl₂, each have a shift that is fitted to measured formation enthalpies.", "A label such as O1 counts that element's sites, in the structure's order.", "The formation energy is relative to bcc Cs, Fe's fitted energy, tetragonal Pa and O₂'s fitted energy.", "Our list of phases has no other structure of this formula, so none was compared.", "Few compounds of Pa have been made, so a missing competing phase is likelier than usual.", "Protactinium has no stable isotope, so this crystal is radioactive.", "Its gap is called direct or indirect in the zone of the magnetic cell, which is twice as large as the crystal's primitive cell and folds its bands.", "In our tests on oxides, the gap in r²SCAN with a U missed measured ones by 0.5 eV on average, and was about as often too wide as too narrow.", "With spin–orbit coupling a gap in r²SCAN+U is usually too narrow, so it needn't be nearer the real one than the gap without.", "r²SCAN+U can choose the wrong magnetic order, or give one to a crystal that really has none."], "caution": "Some of these results are doubtful; see the notes after them.", "structure": {"cell": {"a": 8.12, "b": 10.397, "c": 8.021, "beta": 122.77}, "sites": [["Cs", "4e", 0, 0.3374, 0.25], ["Fe", "4e", 0, 0.6968, 0.25], ["Pa", "4a", 0, 0, 0], ["O", "4e", 0, 0.0655, 0.25], ["O", "8f", 0.0828, 0.1908, 0.6368], ["O", "8f", 0.2013, 0.4156, 0.8582]], "relaxed_in": "r²SCAN+U (U = 2.5 eV on Fe)", "before_relaxation": {"source": "a calculated one from the Alexandria database", "space_group": "C2/c", "cell": {"a": 7.859, "b": 10.295, "c": 8.252, "beta": 117.33}, "sites": [["Cs", "4e", 0, 0.3342, 0.25], ["Fe", "4e", 0, 0.6938, 0.25], ["Pa", "4a", 0, 0, 0], ["O", "4e", 0, 0.0562, 0.25], ["O", "8f", 0.0734, 0.1937, 0.6112], ["O", "8f", 0.2062, 0.4182, 0.8797]]}}, "values": {"formation_energy_eV_per_atom": -2.492, "energy_above_hull_meV_per_atom": 162, "band_gap_eV": 0.54, "gap_is_direct": true, "least_direct_gap_eV": 0.54, "density_g_per_cm3": 5.83, "volume_Å3_per_atom": 17.79, "magnetic_order": "antiferromagnetic", "kind_of_order_is_decided_in_this_method": true, "net_moment_μB_per_formula_unit": 0.0, "formation_energy_with_spin_orbit_eV_per_atom": -2.509, "band_gap_with_spin_orbit_eV": 0.38, "dimensions_of_bonding": 3, "is_polar": false, "nearest_neighbours_Å": {"Fe–O": 1.8, "Pa–O": 2.12, "Cs–O": 2.83}, "neighbours": {"Cs": "7 O at 2.83 to 3.18 Å [4 more O at 3.98 to 3.99 Å]", "Fe": "4 O (2 at 1.80 and 2 at 1.82 Å) [FeO₄, with angles of 99, 100 and 131°]", "Pa": "6 O (2 at 2.12, 2 at 2.19 and 2 at 2.23 Å) [PaO₆ octahedron, angles 82 to 98°]", "O1": "2 Pa at 2.12 Å (142° apart) and 1 Cs at 2.83 Å", "O2": "1 Fe at 1.82 Å, 1 Pa at 2.19 Å and 2 Cs at 3.01 and 3.18 Å", "O3": "1 Fe at 1.80 Å, 1 Pa at 2.23 Å and 1 Cs at 2.91 Å"}, "shortest_distances_of_other_pairs_Å": {"Fe–Pa": 3.74, "Cs–Fe": 3.74, "Cs–Pa": 3.81}, "lowest_mixture_of_other_formulas": [{"formula": "CsPaO3", "space_group": "Fd-3m", "share_of_atoms": 0.417, "formation_energy_eV_per_atom": -3.392, "structure_is_from": "our own calculations"}, {"formula": "Fe2O3", "space_group": "R-3c", "share_of_atoms": 0.312, "formation_energy_eV_per_atom": -1.703, "structure_is_from": "the Materials Project"}, {"formula": "Pa2O5", "space_group": "R-3m", "share_of_atoms": 0.146, "formation_energy_eV_per_atom": -3.954, "structure_is_from": "our own calculations"}, {"formula": "CsO2", "space_group": "C2/c", "share_of_atoms": 0.125, "formation_energy_eV_per_atom": -1.056, "structure_is_from": "our own calculations"}], "energy_above_that_mixture_meV_per_atom": 162}, "notes_on_the_results": {"notes": ["Through its 4 O, Fe shares corners with 4 Pa. Through its 6 O, Pa shares corners with 4 Fe and 2 Pa (Pa–O–Pa 142°). That count leaves out Cs.", "Occupations of the d shells' natural orbitals, out of 1 for each spin, with U = 2.5 eV on Fe: Fe, majority 0.99 × 4, 0.70 and minority 0.34, 0.26, 0.25, 0.20, 0.16.", "The electrons with a U may settle in several states, and this is the lowest that a search found in this cell.", "Spin–orbit coupling changes the gap by at most a third, and on average narrows the direct gaps by under a third of the least one, so the bands are taken not to be inverted by it. Its band edges weren't searched for again with spin–orbit coupling, so its gap with that may be too wide."]}, "run_times": {"relaxation_and_ground_state": ["The learned potential PET-OMat, first guess at the structure, which DFT may not use (16 atoms): 8 s on 4 vCPUs (Intel Xeon).", "r²SCAN+U single point, 6 runs: from 22 s (16 atoms, 36 k-points, spin-polarised) to 59 s (32 atoms, 12 k-points, spin-polarised, light settings) on 4 vCPUs, summing to 4.5 min.", "r²SCAN+U single point, 25 runs (spin-polarised): from 12 s (16 atoms, 96 k-points, light settings) to 1.8 min (32 atoms, 40 k-points, light settings) on 16 vCPUs, summing to 16 min.", "r²SCAN+U search for the lowest filling of the orbitals, 2 runs (spin-polarised, light settings): 25 s (32 atoms, 6 k-points) and 2.9 min (16 atoms, 12 k-points) on 4 vCPUs (Intel Xeon).", "r²SCAN+U relaxation, 2 runs (16 atoms, spin-polarised): 57 s (75 k-points, 2 steps) and 6.5 min (150 k-points, 13 steps) on 16 vCPUs.", "r²SCAN+U single point with band energies, 4 runs (32 atoms, spin-polarised): from 21 s (24 k-points, bands at 11 k-points) to 82 s (72 k-points, bands at 20 k-points) on 16 vCPUs, summing to 4.0 min.", "r²SCAN+U+SOC single point with band energies (32 atoms, 24 k-points, bands at 11 k-points): 11 min on 16 vCPUs (Intel Xeon).", "Together these used 11 vCPU-hours."]}}